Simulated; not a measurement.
{"formula": "HgZrI4", "space_group": "C2/c", "property": "electric field gradients and quadrupole couplings", "method": {"name": "r²SCAN+rVV10", "program": "dft", "known_error": "These runs use's own PAW data, which differ from the ground state's."}, "notes": ["The gradients are for atoms at rest. Vzz is the tensor's principal value of largest size. A coupling is the size of eQVzz/h, for the isotope's tabulated quadrupole moment Q (Stone, IAEA, INDC(NDS)-0833, 2021). A site's number counts its element's sites in the structure's order.", "Spin–orbit coupling is left out, which can move the gradients at and beside Hg and I. In our tests it moved some heavy elements' by next to nothing, and Bi's in Bi₂Se₃ by over half.", "We haven't compared a gradient at Hg with measurement, so the known error doesn't cover it.", "The remaining notes are on the crystal's structure and ground state.", "The gap of a halide in r²SCAN+rVV10 is typically 25 to 35% too narrow, by our tests."], "values": {"sites": {"Hg": {"Vzz_1e21_V_per_m2": -2.87, "asymmetry": 0.45, "Vzz_axis": "at 30° to its shortest bond (to I)", "isotope": "201Hg", "quadrupole_coupling_size_MHz": 26.8, "highest_NQR_line_MHz": 13.8}, "Zr": {"Vzz_1e21_V_per_m2": -2.25, "asymmetry": 0.5, "isotope": "91Zr", "quadrupole_coupling_size_MHz": 9.57, "highest_NQR_line_MHz": 2.75}, "I1": {"Vzz_1e21_V_per_m2": -23.6, "asymmetry": 0.29, "isotope": "127I", "quadrupole_coupling_size_MHz": 393, "highest_NQR_line_MHz": 116}, "I2": {"Vzz_1e21_V_per_m2": 14.6, "asymmetry": 0.4, "isotope": "127I", "quadrupole_coupling_size_MHz": 244, "highest_NQR_line_MHz": 70.9}}}, "structure": {"cell": {"a": 10.41, "b": 15.741, "c": 7.002, "beta": 115.97}, "sites": [["Hg", "4e", 0, 0.0571, 0.25], ["Zr", "4e", 0, 0.5838, 0.25], ["I", "8f", 0.1749, 0.4397, 0.1974], ["I", "8f", 0.1837, 0.3035, 0.7072]], "relaxed_in": "r²SCAN+rVV10", "starting_structure": "a calculated one from the Alexandria database"}, "ground_state": {"method": "r²SCAN+rVV10", "program": "dft", "energy_above_hull_meV_per_atom": 84, "magnetic_order": "none"}, "run_times": {"this_property": ["r²SCAN+rVV10 single point with electric field gradients (12 atoms, 80 k-points): 28 s on 4 vCPUs (Intel Xeon)."]}}